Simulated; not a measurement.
{"formula": "HfTe5", "space_group": "Cmcm", "property": "surface energy and work function", "of": {"face": "(0 2 1)", "termination": "half a plane of Te, with half a plane of Te at 0.16 Å and Te at 0.62 Å beneath it as cut"}, "method": {"name": "r²SCAN+rVV10 on a slab", "program": "dft", "known_error": "In our r²SCAN tests, work functions were 0.2 eV too low on average and up to 0.7 (37 faces of 16 crystals), and five elements' mean surface energies within 21% of measurement; compounds' are untested."}, "notes": ["The surface stress is rough: in our test on one face of a metal, it went from 0.8 to 1.9 N/m with the mesh and the thickness.", "Layers, chains or molecules can stay where the learned potential left them, with forces under the limit, so the outer atoms' moves are unsure.", "The cut isn't flat, but goes round some atoms.", "The cut breaks 3.2 Te–Te (3.29 Å) and 1.6 Hf–Te (2.96 Å) bonds per nm², for the two new faces together.", "The slab is bare and stoichiometric. A learned potential (PET-OMat) chose its cut and starting positions, from which r²SCAN+rVV10 relaxed it. A reconstruction may have been missed, and no other thickness was tried.", "The values leave out spin–orbit coupling."], "caution": "Some of these results are doubtful; see the notes after them.", "values": {"surface_energy_J_per_m2": 0.26, "work_function_eV": null, "tensile_surface_stress_averaged_over_directions_N_per_m": 0.3, "outer_atoms_move_out_from_slab_middle_A": {"Te": -0.25}}, "structure": {"cell": {"a": 3.997, "b": 14.734, "c": 13.708}, "sites": [["Hf", "4c", 0, 0.1839, 0.25], ["Te", "4c", 0, 0.8334, 0.25], ["Te", "8f", 0, 0.289, 0.0657], ["Te", "8f", 0, 0.4294, 0.6495]], "relaxed_in": "r²SCAN+rVV10", "starting_structure": "a measured one from the Crystallography Open Database", "slab": {"atoms": 48, "thickness_A": 13.0, "surface_cell": {"a": 4.0, "b": 31.12, "gamma": 90.0}}}, "ground_state": {"method": "r²SCAN+rVV10", "program": "dft", "energy_above_hull_meV_per_atom": 0, "magnetic_order": "none"}, "notes_on_the_results": {"notes": ["The crystal has next to no gap, but the slab has one of 0.30 eV, and its Fermi level is taken at the middle of that. So its levels are unreliable, and aren't given as values.", "The remaining notes are on the crystal's structure and ground state.", "The ground state's bands, in r²SCAN+rVV10, touch or overlap only slightly, and that functional can close a real gap.", "Spin–orbit coupling takes the ground state's density of states at the Fermi level from 0.03 to 0.00 per eV per atom."]}, "run_times": {"this_property": ["The learned potential PET-OMat, first guess at the structure, which DFT may not use (12 atoms): 9 s on 4 vCPUs (Intel Xeon).", "The learned potential PET-OMat, screening and relaxations of candidate slabs, 3 runs (at most 112 atoms): from 80 s (1 face) to 7.0 min (13 faces) on 16 vCPUs (AMD EPYC), summing to 9.9 min.", "r²SCAN+rVV10 relaxation in a fixed cell, 4 runs (cell with vacuum): from 1.8 min (24 atoms, 30 k-points, 3 steps) to 72 min (48 atoms, 20 k-points, 16 steps) on 16 vCPUs (AMD EPYC), summing to 2.8 h.", "r²SCAN+rVV10 single point, 6 runs: from 51 s (12 atoms, 532 k-points) to 12 min (36 atoms, 28 k-points, cell with vacuum) on 16 vCPUs (AMD EPYC), summing to 26 min.", "r²SCAN+rVV10 single point (48 atoms, 28 k-points, cell with vacuum): 3.2 min on 32 vCPUs (AMD EPYC).", "r²SCAN+rVV10 single point with band energies (48 atoms, 28 k-points, bands at 15 k-points, cell with vacuum): 7.2 min on 32 vCPUs (AMD EPYC).", "r²SCAN+rVV10 single point with band energies (36 atoms, 28 k-points, bands at 14 k-points, cell with vacuum): 16 min on 16 vCPUs (AMD EPYC).", "Together these used 64 vCPU-hours.", "These runs were for 4 cuts of its faces together."]}}